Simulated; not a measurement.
{"material": "amorphous Si₈₇Al₁₃ oxynitride with 22% N", "family": "silicate glasses and oxynitrides", "design": {"base": "Si", "second": "Al", "second_percent": 13, "third": null, "third_percent": 0, "fourth": null, "fourth_percent": 0, "nitrogen": 22}, "nominal_atomic_percent": {"Al": 4.74, "N": 13.98, "O": 49.57, "Si": 31.71}, "method": "One cell of this glass, which learned potentials quenched from the melt and DFT then relaxed. One cell's values scatter about the glass's. Springs kept the hot anions from pairing. So fast a quench leaves more disorder than a real glass has, and the composition may really crystallise or unmix. VASP then calculated the cells in r²SCAN+rVV10 at one k-point, without spin. A cell counts as relaxed if no force is over 0.15 eV/Å. A learned potential proposes how the ions follow a strain or a field, and directions in which it slides are pinned. That can leave one cell's modulus a fifth too high. The moduli are Voigt's averages, an upper bound. Neighbours are counted within 1.32 times the cation's usual distance to its three nearest anions, and their means are over the cations. The mean bond length averages each kind of bond's median. The formation energy is from the elements' crystals and molecules, whose runs had their own cutoff and k-meshes, with no correction. The electrons' responses are plain r²SCAN's. The spectrum is of independent electrons on a finer mesh, with the empty bands raised by HSE06's shift. Tauc's line is fitted where α is 30,000 to 200,000 per cm, and no gap is given where it ends well below the cells' lowest transitions. The index is at 633 nm, from ε∞ in a finite field, with that spectrum's dispersion.", "check_against_measurements": {"summary": "Against measurements on dense films and bulk glasses of oxides and oxynitrides, this method's mean error, and its root-mean-square error in a change, were: density 1% low and 5% (45 cases); Young's modulus 18% low and 21% (29 cases); index 1% high and 3% (34 cases); dielectric constant κ 3% low and 37% (76 cases); Tauc gap 13% low and 23% (31 cases, and 1 with no value). Over amorphous materials of all sorts, they were 1% high and 2% for 50 bond lengths, and 1% high and 13% for 53 coordination numbers. No formation energy or thermal conductivity was compared.", "properties": {"density": {"bar": "met", "least_change_taken_as_resolved": "12%"}, "Young's modulus": {"bar": "missed, with an error in a change of 21% (23% among films), against a bar of 11% and 64% for predicting no change", "least_change_taken_as_resolved": "26%"}, "refractive index": {"bar": "missed, with an error in a change of 4.1% among films, against a bar of 3.5% and 19% for predicting no change", "least_change_taken_as_resolved": "7%"}, "dielectric constant κ": {"bar": "missed, with an error in a change of 37% (45% among films), against a bar of 15% and 90% for predicting no change", "least_change_taken_as_resolved": "45%"}, "Tauc gap": {"bar": "missed, with an error in a change of 23%, against a bar of 9% and 39% for predicting no change", "least_change_taken_as_resolved": "26%"}, "mean bond length": {"bar": "missed, with an error in a change of 2.7% among films, against a bar of 2% and 22% for predicting no change", "least_change_taken_as_resolved": "4%"}, "mean coordination number": {"bar": "missed, with an error in a change of 13% (15% among films), against a bar of 10% and 69% for predicting no change", "least_change_taken_as_resolved": "17%"}}}, "atoms_in_the_cell": {"Al": 5, "N": 15, "O": 51, "Si": 33}, "density_g_per_cm3": 2.417, "youngs_modulus_gpa": 99.188, "mean_coordination": 3.947, "mean_bond_length_angstrom": 1.667, "formation_energy_ev_per_atom": -2.461, "bulk_modulus_gpa": 66.947, "shear_modulus_gpa": 39.578, "failures": [], "structure_from_the_learned_potential": {"cubic_cell_side_angstrom": 11.28, "positions_angstrom": {"Al": [[3.204, 0.303, 4.305], [2.37, 8.656, 8.963], [5.122, 1.871, 0.593], [7.88, 7.179, 8.622], [8.348, 5.138, 6.021]], "N": [[6.555, 1.677, 10.674], [10.49, 8.659, 3.091], [8.322, 1.379, 6.343], [6.215, 6.599, 8.881], [1.137, 1.254, 7.842], [4.447, 0.407, 10.855], [5.037, 5.955, 11.226], [7.015, 4.487, 11.005], [8.757, 2.77, 9.424], [3.626, 7.627, 9.726], [7.604, 3.96, 7.228], [10.202, 2.933, 7.368], [1.553, 8.754, 2.315], [2.621, 10.44, 8.806], [5.172, 3.769, 3.785]], "O": [[7.803, 8.903, 7.66], [9.529, 10.805, 4.656], [5.922, 1.271, 4.802], [10.489, 1.845, 1.323], [8.095, 2.629, 1.172], [8.236, 6.731, 6.885], [5.919, 1.931, 7.403], [3.976, 6.533, 7.177], [0.349, 3.05, 9.726], [4.084, 8.431, 1.16], [5.435, 1.303, 2.258], [10.926, 0.571, 10.221], [1.037, 6.338, 3.18], [9.808, 4.142, 2.399], [6.321, 10.743, 6.499], [6.47, 10.572, 9.149], [5.36, 4.06, 8.991], [9.055, 1.927, 3.654], [7.585, 5.048, 4.503], [8.349, 8.551, 4.884], [2.087, 1.279, 10.424], [0.872, 10.164, 6.68], [2.624, 6.399, 0.913], [10.59, 5.096, 8.551], [8.208, 8.51, 0.553], [5.146, 8.751, 7.709], [2.938, 0.129, 5.991], [9.112, 7.25, 9.798], [0.035, 10.803, 1.441], [2.411, 10.131, 0.258], [10.828, 8.529, 0.24], [6.279, 5.58, 2.297], [1.039, 8.05, 5.141], [9.812, 4.381, 10.984], [4.838, 3.521, 1.043], [6.501, 10.393, 0.472], [8.961, 11.08, 0.419], [2.582, 4.29, 2.635], [0.997, 3.745, 6.546], [10.098, 5.249, 5.888], [3.353, 10.561, 2.929], [1.319, 7.904, 7.834], [5.247, 6.214, 4.8], [8.082, 9.978, 2.67], [3.489, 2.065, 3.974], [11.054, 1.469, 5.384], [0.602, 4.92, 1.046], [10.24, 8.436, 6.737], [3.051, 4.847, 5.104], [5.017, 4.217, 6.492], [9.64, 6.452, 1.121]], "Si": [[3.456, 3.838, 3.895], [6.637, 1.032, 6.245], [6.366, 9.789, 7.779], [6.06, 0.094, 10.509], [9.479, 1.106, 5.011], [0.565, 8.595, 6.599], [2.961, 11.188, 10.379], [3.858, 7.136, 0.12], [6.148, 5.19, 3.858], [5.946, 5.279, 9.928], [10.424, 0.467, 0.48], [0.737, 7.887, 3.561], [7.687, 2.883, 10.836], [9.15, 9.488, 3.777], [0.786, 1.53, 9.533], [2.96, 9.507, 1.697], [8.711, 8.218, 6.395], [5.985, 3.573, 7.581], [4.743, 7.324, 8.42], [0.052, 9.217, 1.64], [7.922, 10.007, 1.051], [8.591, 2.623, 7.656], [5.799, 4.808, 0.952], [10.283, 4.985, 1.102], [5.27, 2.107, 3.588], [4.287, 5.535, 5.945], [2.001, 11.138, 7.336], [1.762, 5.528, 1.952], [9.335, 2.609, 2.19], [9.449, 7.635, 0.042], [0.309, 2.234, 6.728], [10.196, 3.787, 9.537], [10.874, 4.496, 7.048]]}}, "structure_relaxed_by_dft": {"cubic_cell_side_angstrom": 11.278, "positions_angstrom": {"Al": [[3.145, 0.297, 4.3], [2.338, 8.647, 8.988], [5.113, 1.872, 0.585], [7.88, 7.171, 8.611], [8.345, 5.13, 6.025]], "N": [[6.567, 1.677, 10.691], [10.486, 8.657, 3.084], [8.342, 1.377, 6.351], [6.21, 6.598, 8.867], [1.148, 1.262, 7.855], [4.449, 0.423, 10.832], [5.052, 5.966, 11.217], [7.018, 4.489, 10.99], [8.769, 2.756, 9.435], [3.619, 7.619, 9.726], [7.618, 3.957, 7.247], [10.21, 2.934, 7.378], [1.55, 8.744, 2.305], [2.61, 10.432, 8.814], [5.155, 3.763, 3.78]], "O": [[7.795, 8.898, 7.652], [9.541, 10.801, 4.652], [5.977, 1.296, 4.786], [10.474, 1.843, 1.313], [8.084, 2.655, 1.198], [8.223, 6.726, 6.872], [5.925, 1.936, 7.392], [3.968, 6.55, 7.163], [0.359, 3.053, 9.748], [4.092, 8.431, 1.16], [5.415, 1.297, 2.247], [10.925, 0.566, 10.21], [1.05, 6.336, 3.187], [9.827, 4.141, 2.41], [6.325, 10.749, 6.495], [6.494, 10.583, 9.145], [5.355, 4.053, 8.982], [9.071, 1.927, 3.662], [7.566, 5.033, 4.513], [8.337, 8.55, 4.872], [2.087, 1.274, 10.447], [0.848, 10.169, 6.7], [2.655, 6.386, 0.939], [10.593, 5.097, 8.56], [8.211, 8.513, 0.546], [5.138, 8.766, 7.72], [2.92, 0.129, 5.991], [9.114, 7.24, 9.786], [0.028, 10.798, 1.435], [2.408, 10.112, 0.247], [10.833, 8.527, 0.222], [6.275, 5.578, 2.295], [1.038, 8.056, 5.144], [9.799, 4.368, 10.995], [4.845, 3.527, 1.028], [6.486, 10.386, 0.469], [8.951, 11.078, 0.403], [2.562, 4.265, 2.641], [1.005, 3.752, 6.558], [10.092, 5.241, 5.89], [3.331, 10.561, 2.925], [1.302, 7.898, 7.843], [5.218, 6.219, 4.77], [8.09, 9.992, 2.659], [3.478, 2.053, 3.987], [11.069, 1.472, 5.391], [0.604, 4.938, 1.033], [10.228, 8.428, 6.727], [3.041, 4.833, 5.114], [5.043, 4.244, 6.478], [9.636, 6.455, 1.119]], "Si": [[3.444, 3.826, 3.901], [6.657, 1.039, 6.238], [6.366, 9.796, 7.777], [6.064, 0.101, 10.504], [9.494, 1.101, 5.021], [0.556, 8.596, 6.603], [2.964, 11.182, 10.378], [3.867, 7.136, 0.12], [6.135, 5.184, 3.854], [5.944, 5.276, 9.914], [10.416, 0.462, 0.469], [0.735, 7.888, 3.561], [7.693, 2.885, 10.845], [9.149, 9.486, 3.77], [0.797, 1.533, 9.543], [2.956, 9.498, 1.695], [8.7, 8.214, 6.382], [5.993, 3.579, 7.57], [4.736, 7.327, 8.418], [0.054, 9.21, 1.632], [7.911, 10.009, 1.044], [8.6, 2.615, 7.672], [5.806, 4.815, 0.939], [10.283, 4.989, 1.105], [5.273, 2.101, 3.583], [4.278, 5.543, 5.938], [1.993, 11.133, 7.348], [1.766, 5.522, 1.957], [9.338, 2.611, 2.199], [9.45, 7.635, 0.032], [0.321, 2.237, 6.74], [10.204, 3.783, 9.547], [10.878, 4.498, 7.052]]}}, "run_times": ["melt and quench on the learned potential PET-MAD-S 1.6 (with VASP's single points, to correct its pressure), 6 runs (96 to 104 atoms): 5,469 to 7,789 s each on 4 vCPUs (AMD EPYC).", "r²SCAN+rVV10 relaxation in VASP, 6 runs (96 to 104 atoms): 220 to 524 s each on 16 vCPUs (AMD EPYC, Intel Xeon).", "r²SCAN response to a field in VASP, 4 runs (96 to 104 atoms): 1,194 to 2,447 s each on 16 vCPUs (AMD EPYC, Intel Xeon).", "r²SCAN+rVV10 force constants in VASP, 4 runs (96 to 104 atoms): 389 to 604 s each on 16 vCPUs (AMD EPYC, Intel Xeon).", "r²SCAN+rVV10 elastic constants in VASP, 6 runs (96 to 104 atoms): 537 to 1,073 s each on 16 vCPUs (AMD EPYC, Intel Xeon).", "HSE06 levels in VASP, 4 runs (96 to 104 atoms): 106 to 133 s each on 16 vCPUs (AMD EPYC).", "r²SCAN optical spectrum in VASP, 4 runs (96 to 104 atoms): 468 to 607 s each on 16 vCPUs (AMD EPYC, Intel Xeon).", "r²SCAN response to a field in VASP (again, by damped steps, as the Born charges had missed their sum rule), 2 runs (96 to 104 atoms): 1,887 to 3,807 s each on 16 vCPUs (AMD EPYC)."]}